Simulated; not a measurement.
{"formula": "Li3Ba2NbN4", "space_group": "C2/c", "property": "electric field gradients and quadrupole couplings", "method": {"name": "r²SCAN", "program": "dft", "known_error": "In our tests on 74 crystals, 83 quadrupole couplings of various elements lay typically 10% from the measured ones, and within 25% four times in five, though small ones can be far off."}, "notes": ["The gradients are for atoms at rest. Vzz is the tensor's principal value of largest size. A coupling is the size of eQVzz/h, for the isotope's tabulated quadrupole moment Q (Stone, IAEA, INDC(NDS)-0833, 2021). A site's number counts its element's sites in the structure's order.", "The remaining notes are on the crystal's structure and ground state.", "The gap in r²SCAN is typically 20 to 30% too narrow, by our tests."], "values": {"sites": {"Li1": {"Vzz_1e21_V_per_m2": -0.163, "asymmetry": 0.53, "isotope": "7Li", "quadrupole_coupling_size_MHz": 0.158, "highest_NQR_line_MHz": 0.082}, "Li2": {"Vzz_1e21_V_per_m2": 0.51, "asymmetry": 0.11, "isotope": "7Li", "quadrupole_coupling_size_MHz": 0.489, "highest_NQR_line_MHz": 0.245}, "Ba": {"Vzz_1e21_V_per_m2": 10.8, "asymmetry": 0.7, "isotope": "137Ba", "quadrupole_coupling_size_MHz": 61.5, "highest_NQR_line_MHz": 33.2}, "Nb": {"Vzz_1e21_V_per_m2": 1.42, "asymmetry": 0.32, "Vzz_axis": "at 68° to its shortest bond (to N)", "isotope": "93Nb", "quadrupole_coupling_size_MHz": 11.0, "highest_NQR_line_MHz": 1.81}, "N1": {"Vzz_1e21_V_per_m2": -2.52, "asymmetry": 0.47, "isotope": "14N", "quadrupole_coupling_size_MHz": 1.25, "highest_NQR_line_MHz": 1.08}, "N2": {"Vzz_1e21_V_per_m2": -3.11, "asymmetry": 0.38, "isotope": "14N", "quadrupole_coupling_size_MHz": 1.54, "highest_NQR_line_MHz": 1.3}}}, "structure": {"cell": {"a": 11.245, "b": 5.653, "c": 11.049, "beta": 118.75}, "sites": [["Li", "4e", 0, 0.1145, 0.25], ["Li", "8f", 0.1777, 0.2077, 0.544], ["Ba", "8f", 0.1518, 0.2821, 0.1113], ["Nb", "4e", 0, 0.6357, 0.25], ["N", "8f", 0.0777, 0.1611, 0.6624], ["N", "8f", 0.1376, 0.4282, 0.3873]], "relaxed_in": "r²SCAN", "starting_structure": "a calculated one from the Materials Project"}, "ground_state": {"method": "r²SCAN", "program": "dft", "energy_above_hull_meV_per_atom": 4, "magnetic_order": "none"}, "notes_on_the_results": {"notes": ["By Löwdin's projections, Nb's d orbitals hold 3.69 electrons, and dxy + dx²−y² − (dxz + dyz)/2 − dz² is 0.00, with z along the axis of Vzz. These counts move charge from anions to cations, so they compare only between sites with like neighbours, and to about 0.03 electron. A positive imbalance makes Vzz more positive, but uneven p orbitals, which aren't counted, often outweigh it."]}, "run_times": {"this_property": ["r²SCAN single point with electric field gradients (20 atoms, 128 k-points): 8 s on 16 vCPUs (AMD EPYC).", "r²SCAN single point (20 atoms, 128 k-points): 11 s on 16 vCPUs (AMD EPYC).", "Together these used 5.1 vCPU-minutes."]}}